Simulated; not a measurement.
{"formula": "Y2CuAs2", "space_group": "P6_3/mmc", "property": "optical response and colour of a metal", "method": {"name": "r²SCAN", "program": "dft", "known_error": "In our tests on 21 metals, its reflectance near 633 nm missed the measured one by 4 percentage points in the median, but by 19 to 28 in copper, TiN and AuAl₂, and in an earlier test by 38 in VN."}, "notes": ["The spectrum is that of independent particles, without local fields or spin–orbit coupling. The free electrons' damping isn't calculated, but taken as 0.1 eV. The transitions between bands are smeared by 0.1 eV, and their lifetimes, which would smooth peaks and dips, are left out.", "A reflectance is a flat surface's at normal incidence, and the colour is that of its mirror reflection in daylight. They and ε are means over polarisations. The film is free-standing and has that mean ε, and the sunlight is AM1.5G. The sphere is far smaller than the wavelength, and a value for a range is a mean over photon energy. The dip is the lowest clear local minimum from 390 to 750 nm, and its place is only rough.", "r²SCAN puts the filled d bands of Cu too high, so any transitions from them begin too low, in a true metal by some tenths of an eV.", "The lowest plasmon is taken as the first energy at which ε₁ rises through zero with an ε₂ under 2, or under 5 if that zero is sharp. The strongest peak of energy loss can lie far higher. Over 8 eV ε₁ often grazes zero, so the plasmon can be many eV wide, and another zero could have counted. Its energy hasn't been tested against measurement."], "structure": {"cell": {"a": 4.099, "c": 14.43}, "sites": [["Y", "4f", "1/3", "2/3", 0.6106], ["Cu", "2b", 0, 0, 0.25], ["As", "2a", 0, 0, 0], ["As", "2c", "1/3", "2/3", 0.25]], "relaxed_in": "r²SCAN", "starting_structure": "a calculated one from the Alexandria database"}, "values": {"unscreened_plasma_energy_of_free_electrons_eV": 3.29, "least_unscreened_plasma_energy_over_polarisations_eV": 2.66, "polarisation_of_plasmon_and_onset": "across c", "lowest_plasmon_eV": 16.02, "interband_onset_eV": null, "reflectance_percent": {"450 nm": 38, "550 nm": 49, "633 nm": 47, "650 nm": 48}, "permittivity_at_633_nm": {"ε1": 4.9, "ε2": 18}, "dip_in_reflectance": {"wavelength_nm": 400, "reflectance_percent": 33}, "interband_ε2": {"0.5 eV": 2.1, "0.75 eV": 1.8, "1 eV": 3.3, "1.25 eV": 8.5, "1.5 eV": 17, "2 eV": 17, "3 eV": 8.4, "5 eV": 8.1}, "colour_CIELAB": {"L*": 74, "a*": -3, "b*": 11, "C*": 11}, "sunlight_absorbed_by_an_opaque_piece_percent": 56, "daylight_through_a_10_nm_film_percent": 30, "width_of_hyperbolic_range_eV": 0.06, "absorption_of_a_small_sphere_in_water_um2_per_um3": {"400 to 700 nm": 17, "700 to 1350 nm": 3.4}, "mean_interband_ε2_from_800_to_2500_nm": 6.2}, "ground_state": {"method": "r²SCAN", "program": "dft", "energy_above_hull_meV_per_atom": 106, "magnetic_order": "none"}, "notes_on_the_results": {"notes": ["The free electrons' plasma energy is 3.29 eV (3.6 across c and 2.7 along c). The plasmon is given for light polarised across c, where the crystal conducts best. That polarisation's ε₁ first rises through zero at 0.82 eV, but with an ε₂ of 4.6 that is too damped to count as a plasmon. With such a loss a zero counts only if its width is under a fifth of its energy, and this one's width is 0.19 eV, which depends on the assumed damping. The lowest zero that is sharp, or has little loss, is the plasmon at 16.02 eV.", "Up to 8 eV, the mean ε₂ of the transitions between bands has a local peak of 24 at 1.7 eV. For light polarised across c, the ε₂ of the transitions between bands is already over 1 at 0.3 eV, the lowest energy that is looked at, so no onset is given. A clear window, in which it stays under 1 just above the plasmon, is looked for only where the plasmon lies under 5 eV.", "At 633 nm, depending on the polarisation, it reflects 44% across c and 54% along c, a contrast of 10 points.", "Between 0.5 and 5 eV, a small sphere of it in water absorbs with its most prominent peak at 0.76 eV, where its cross-section for each volume is 12 μm² per μm³ and ε is −3.3 + 4.8i for the polarisation that absorbs most. By 5 eV that cross-section has risen further, to 45. The sphere's plasmon needs ε₁ near −3.5 and a small ε₂.", "From 0.67 eV to 0.73 eV the crystal is hyperbolic: ε₁ is negative for one polarisation and positive for another, and in both larger in size than ε₂. The loss matters least at 0.70 eV, where ε is −7.5 + 5.3i across c and 6.1 + 3.9i along c. Its lower end is set by the positive ε₁, and just beyond it ε is 3.9 + 4.5i along c. Its upper end is set by the negative ε₁, and just beyond it ε is −4.6 + 4.9i across c."]}, "run_times": {"this_property": ["r²SCAN single point with independent-particle optics (10 atoms, 363 k-points, 152 bands, k·p interpolation between the k-points): 49 s on 4 vCPUs (AMD EPYC)."]}}